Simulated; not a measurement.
{"material": "amorphous Si₆₅B₃₅ oxynitride with 55% N", "nominal_atomic_percent": {"B": 14.4, "N": 32.38, "O": 26.49, "Si": 26.73}, "how_its_cells_were_made": "The learned potential PET-MAD-S 1.6 cooled 6 melts of about 100 atoms (starting temperature 3800 to 4300 K) at 100 to 120 K/ps, with its pressure corrected to DFT's, to 45% of their starting temperature, and then to 300 K in a few ps. VASP, in r²SCAN+rVV10 without spin, then relaxed each glass's atoms and volume at 0 K. Springs kept the hot anions from pairing. So fast a quench leaves more disorder than a real glass has, and the composition may really crystallise or unmix.", "caution": "Some of these results are doubtful; see the notes after them.", "cell": "Number 2 of 6. One cell's values scatter about the glass's.", "atoms_in_the_cell": {"B": 14, "N": 32, "O": 27, "Si": 27}, "structure": {"method": "A learned potential's quench, last relaxed in r²SCAN+rVV10 by our DFT code.", "cubic_cell_side_angstrom": 10.535, "positions_angstrom": {"B": [[2.57, 8.22, 4.36], [9.74, 10.21, 5.51], [10.5, 4.19, 4.38], [3.16, 7.03, 0.16], [10.29, 9.16, 0.61], [6.69, 9.88, 4.07], [2.95, 5.25, 10.3], [2.78, 3.45, 2.44], [0.55, 7.79, 3.3], [3.24, 2.97, 9.28], [9.56, 3.71, 8.37], [5.32, 2.7, 2.64], [7.61, 2.31, 1.89], [0.23, 4.84, 6.51]], "N": [[6.04, 2.65, 6.34], [1.0, 4.73, 5.28], [1.71, 8.63, 3.23], [7.77, 9.34, 3.22], [8.2, 3.16, 8.06], [4.12, 6.1, 10.09], [7.8, 7.21, 5.11], [4.92, 10.23, 6.75], [0.63, 9.74, 10.08], [9.87, 0.44, 4.4], [8.15, 6.61, 2.2], [7.48, 8.47, 7.81], [6.94, 6.57, 9.89], [4.61, 1.29, 4.88], [9.21, 4.88, 4.12], [2.54, 0.15, 1.19], [9.69, 9.59, 6.63], [0.17, 3.75, 7.43], [10.41, 4.68, 1.56], [8.31, 3.54, 1.55], [8.93, 0.4, 9.02], [3.04, 2.92, 7.82], [2.12, 6.1, 0.57], [10.33, 9.91, 1.88], [2.85, 6.92, 4.97], [3.91, 2.57, 2.46], [5.43, 4.55, 8.1], [6.17, 2.1, 1.66], [3.98, 2.15, 10.25], [3.84, 4.19, 5.46], [2.46, 4.72, 3.0], [5.29, 7.14, 6.53]], "O": [[0.64, 6.54, 2.89], [7.31, 0.63, 7.36], [5.15, 8.81, 9.11], [6.53, 1.71, 9.59], [5.9, 4.14, 0.07], [9.9, 8.11, 3.9], [1.27, 1.72, 5.98], [9.78, 4.05, 9.65], [7.06, 0.27, 5.01], [8.36, 1.27, 2.33], [1.9, 2.88, 1.49], [3.06, 5.73, 7.36], [10.2, 1.85, 0.32], [3.12, 10.34, 8.99], [3.09, 8.32, 7.46], [3.02, 9.34, 5.02], [0.11, 2.94, 3.87], [9.78, 5.82, 6.58], [2.61, 4.06, 9.81], [7.25, 8.82, 0.17], [5.42, 9.39, 4.09], [5.81, 3.41, 3.7], [9.56, 8.01, 0.39], [3.03, 8.35, 0.17], [1.71, 0.88, 3.5], [7.38, 5.0, 6.29], [0.92, 1.49, 8.61]], "Si": [[7.79, 1.61, 8.63], [6.8, 3.86, 7.25], [4.11, 9.46, 8.02], [2.35, 9.75, 10.28], [8.58, 5.72, 5.49], [2.57, 5.17, 4.67], [6.6, 8.2, 9.31], [6.02, 0.95, 6.17], [1.47, 10.17, 2.48], [5.62, 2.54, 0.1], [8.9, 4.97, 2.4], [4.93, 2.93, 5.01], [8.0, 7.4, 0.62], [8.33, 7.76, 3.56], [8.47, 9.88, 7.69], [1.39, 2.5, 7.42], [9.05, 10.48, 2.91], [3.89, 4.33, 7.2], [10.48, 0.74, 9.66], [3.09, 1.76, 1.16], [4.33, 10.21, 5.1], [6.78, 7.65, 6.42], [3.63, 7.07, 6.57], [9.79, 3.41, 0.62], [0.65, 1.56, 4.5], [1.32, 5.48, 1.9], [5.64, 5.42, 9.64]]}}, "density": {"method": "The volume that VASP's r²SCAN+rVV10 gave after the learned potential's quench.", "known_error": "It was 4% from the measured density (root mean square) in 45 oxide glasses and dense films.", "g_per_cm3": 2.54}, "thermal_conductivity": {"method": "Calculated by the harmonic theory of Allen and Feldman, in r²SCAN+rVV10 without spin, by our plane-wave PAW DFT code. That relaxed the cell's atoms again at its volume, to 0.003 eV/Å, and found its force constants by perturbation theory, at 500 eV and Γ. They were interpolated to 4×4×4 wavevectors, with the long-ranged forces of the Born charges. A mode's diffusivity sums its couplings to the others by the heat flux, and we gave that sum's delta function a Gaussian's standard deviation of 1.9 meV, which is four spacings of the lower half of the modes. The modes have Bose–Einstein statistics, and the structure is frozen at every temperature. Anharmonicity, the long free paths of sound waves, any electrons' heat and a film's interfaces are left out.", "known_error": "It usually reads low, and it failed its check on films. For about 55 bulk oxide glasses at room temperature, it gave a median 0.8 of the measured value, and 0.65 to 1.1 for eight in ten. About a quarter of those were measured as diffusivities, which we multiplied by our own heat capacities. For 19 oxide and nitride films the median was 0.8 too, but that range was 0.5 to 1.6, and it predicted the changes between one laboratory's films no better than assuming none. In–Zn and In–Ga–Zn oxides read 0.45 to 0.75, and no oxide of Hf or Zr could be checked. Other temperatures are nearly unchecked, and the cold values can be much lower still, as Si₃N₄'s was at 100 K.", "at_300_k_w_per_m_k": 1.04, "along_x_y_and_z_at_300_k_w_per_m_k": [0.988, 1.06, 1.07], "by_temperature_w_per_m_k": {"100 K": 0.415, "150 K": 0.641, "200 K": 0.812, "250 K": 0.941, "300 K": 1.04, "400 K": 1.18, "500 K": 1.26, "600 K": 1.32}}, "dielectric_response": {"method": "Perturbation theory in r²SCAN+rVV10 by our DFT code, on a shifted 2×2×2 mesh, with the ions' part from the harmonic modes at Γ. One soft mode can dominate that part in a cell.", "known_error": "These weren't themselves checked against measurements. In 356 oxide cells both constants were a median 2% above those of a method in VASP, whose static constant erred by about 25% against measured oxides. That one was 1.6 to 1.8 times too high for five of nine films with much La or Zr, and only 0.4 to 0.6 of the four highest measured constants, those of Nb₂O₅, SrTa₂O₆, LaLuO₃ and a bismuth borate.", "electronic_dielectric_constant": 3.09, "static_dielectric_constant": 5.81, "mean_born_charges_e": {"B": 2.11, "N": -2.15, "O": -1.82, "Si": 3.28}}, "notes_on_the_results": {"caution": ["In this cell, as last relaxed in r²SCAN+rVV10 by our DFT code, boron has only two neighbours within 2 Å at 1 of 14 sites. The learned potential's fast quench often leaves such atoms, which a real glass needn't have. In r²SCAN+rVV10, cells with them typically have a harmonic mode at 1,800 to 2,100 cm⁻¹, which cells without them lack."]}, "run_times": ["r²SCAN+rVV10 relaxation, perturbation theory with a field and Allen–Feldman sums in our DFT code (100 atoms): 318 s on 16 vCPUs (AMD EPYC)."]}